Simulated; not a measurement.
{"formula": "NdAlGe", "space_group": "I4_1md", "property": "relaxed structure and ground state", "method": {"name": "PBE+D3", "program": "our DFT code", "in_general": "The crystal is relaxed with density functional theory in our DFT code, a plane-wave PAW code, using PBE+D3, with spin. That is PBE, a GGA functional, with the D3(BJ) correction for dispersion forces. DFT starts from a learned potential's guess (PET-MAD or PET-OMat) where that lies near the starting structure, and from the starting structure too where the guess goes far. A few collinear magnetic orders are tried wherever a moment survives, and the relaxation keeps the starting symmetry unless such an order lowers it. All this is at 0 K, for perfectly ordered crystals, without zero-point energy, spin–orbit coupling or a Hubbard U.", "caveats": ["Holding 4f in the core can leave false steps in formation energy against La and Lu, which keep it in the valence. We haven't measured them in PBE+D3. A frozen 4f shell overstates the lanthanides' contraction. In our r²SCAN tests against measured cells, insulators' volumes were typically 2% too large with Pr or Nd and 1 to 2% too small with Dy to Tm, against 0.5% too large with Y, La or Lu.", "Our PAW files hold the 4f electrons of Nd in the core, as those of a trivalent ion, so its 4f moments and levels are left out unless a method treats that shell by name."]}, "notes": ["Nd is calculated as trivalent, with its 4f electrons held in the core, so their moment and levels are left out. Its PAW file is pslibrary's, regenerated by Quantum ESPRESSO 7.5's atomic code with an added f projector that was set by agreement with VASP.", "Holding 4f in the core can leave false steps in formation energy against La and Lu, which keep it in the valence. We haven't measured them in PBE+D3. A frozen 4f shell overstates the lanthanides' contraction. In our r²SCAN tests against measured cells, insulators' volumes were typically 2% too large with Pr or Nd and 1 to 2% too small with Dy to Tm, against 0.5% too large with Y, La or Lu."], "values": {"volume_Å3_per_atom": 21.68, "density_g_per_cm3": 6.22, "formation_energy_eV_per_atom": -0.714, "band_gap_eV": 0.0, "magnetic_order_without_4f_moments": "none"}, "structure": {"cell": {"a": 4.214, "c": 14.655}, "sites": [["Nd", "4a", 0, 0, 0], ["Al", "4a", 0, 0, 0.416], ["Ge", "4a", 0, 0, 0.5817]], "relaxed_in": "PBE+D3", "starting_structure": "a calculated one from the Materials Project", "before_relaxation": {"space_group": "I4_1md", "cell": {"a": 4.268, "c": 14.655}, "sites": [["Nd", "4a", 0, 0, 0], ["Al", "4a", 0, 0, 0.416], ["Ge", "4a", 0, 0, 0.5821]]}}, "notes_on_the_results": {"notes": ["Relaxed NdAlGe: space group I4_1md, 6 atoms in the primitive cell, 21.68 Å³ per atom, 6.22 g/cm³", "Neighbours: Nd has 6 Ge (4 at 3.21 and 2 at 3.24 Å) and 6 Al at 3.22 Å. Al has 3 Ge (1 at 2.43 and 2 at 2.44 Å) and 6 Nd at 3.22 Å. Ge has 3 Al (1 at 2.43 and 2 at 2.44 Å) and 6 Nd (4 at 3.21 and 2 at 3.24 Å).", "Formation energy: −0.714 eV per atom, from double hcp Nd (space group P6_3/mmc), fcc Al (space group Fm-3m) and Ge (space group Fd-3m).", "Magnetism: no moments. No lower state came from starting with parallel spins. Nd's 4f moment is left out, since its 4f electrons are held in the core.", "Band gap (PBE+D3): none, as the valence and conduction bands overlap, by at least 0.24 eV. The density of states at the Fermi level, averaged over about 0.1 eV, is 0.06 per eV per atom."]}, "run_times": {"this_calculation": ["Our DFT code, PBE+D3 single point, 5 runs (6 atoms): from 4 s (64 k-points, spin-polarised) to 13 s (800 k-points) on 4 vCPUs, summing to 36 s.", "Our DFT code, PBE+D3 relaxation, 2 runs (6 atoms): 13 s (147 k-points, 6 steps) and 18 s (400 k-points, 4 steps) on 4 vCPUs (AMD EPYC).", "Our DFT code, PBE+D3 single point with band energies, 3 runs (6 atoms, 400 k-points): from 4 s (bands at 11 k-points) to 11 s (bands at 172 k-points) on 4 vCPUs (AMD EPYC), summing to 20 s.", "Our DFT code, PBE+D3 single point with band energies (6 atoms, 400 k-points, bands at 546 k-points): 10 s on 16 vCPUs (AMD EPYC).", "s-dftd3, D3 dispersion energies at several volumes (6 atoms): 1 s on 4 vCPUs (Intel Xeon).", "Together these used 8.5 vCPU-minutes."]}}